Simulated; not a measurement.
{"material": "TiN(001) on Si-ended CoSi(111) (FeSi structure)", "family": "metal films on silicides and a germanide", "design": {"metal": "TiN(001)", "substrate": "CoSi(111):Si"}, "interface": "TiN(001) on Si-ended CoSi(111) (FeSi structure)", "metal_structure": "rock salt", "model": "A clean film on a clean face, at 0 K. It is strained to a common cell with at least six of its atoms to a layer, and never to a smaller one or a multiple of that, even where the two lattices match, so it usually meets the face at many different sites. The work of adhesion is the work to part them, or twice the metal's surface energy if that is less. The contact angle follows from it by the Young–Dupré equation.", "method": "r²SCAN+rVV10 with PAW at 450 eV, in the DFT code. The learned potential PET-MAD searched for the face's reconstruction and the film's placing, and DFT relaxed the lowest that it found, with the ceramic's lower half held and the film's outer layers rigid. There is no dipole correction. Each material's crystal and surface energy, and an insulator's band edges, were calculated once beforehand, and aren't among this design's timed runs.", "check_against_measurements": {"summary": "No measurement of wetting was found for these crystals, so the values are unchecked. On insulating oxides and halides, the same method's changes were 0.73 J/m² off, against 0.84 for predicting none.", "properties": {}}, "known_limit": "The work to part is the strained film's, while the metal's surface energy is the unstrained one. The contact angle, the cap on the work of adhesion and any interface energy therefore mix the two, and may be biased where the strain changes the film's area by over 5%, as it does in this cell. The size of that bias wasn't calculated.", "warnings": ["This face's ending names its highest atoms, or an ionic crystal's highest cation, which needn't make up its whole outer plane.", "The film is perfectly ordered, and none of its elements is let gather at a face. Its contact angle is only formal."], "work_of_adhesion_J_per_m2": 2.33, "work_to_part_J_per_m2": 2.33, "work_to_part_before_sides_relax_J_per_m2": 3.71, "work_to_part_by_PET_MAD_J_per_m2": 1.41, "given_back_as_sides_relax_J_per_m2": {"film": 0.71, "ceramic": 0.68}, "contact_angle_degrees": 72, "metal_surface_energy_J_per_m2": 1.78, "ceramic_surface_energy_mean_of_both_faces_J_per_m2": 2.83, "first_layer_above_highest_ceramic_atom_angstrom": 1.61, "first_layer_to_nearest_ceramic_atom": {"N–Co": {"least_angstrom": 1.92, "mean_angstrom": 2.6, "film_atoms": 14, "film_atoms_near_the_least": 6, "near_means_within_angstrom": 0.35}, "N–Si": {"least_angstrom": 1.75, "mean_angstrom": 2.81, "film_atoms": 14, "film_atoms_near_the_least": 4, "near_means_within_angstrom": 0.35}, "Ti–Co": {"least_angstrom": 2.37, "mean_angstrom": 2.61, "film_atoms": 14, "film_atoms_near_the_least": 10, "near_means_within_angstrom": 0.35}, "Ti–Si": {"least_angstrom": 2.44, "mean_angstrom": 2.75, "film_atoms": 14, "film_atoms_near_the_least": 7, "near_means_within_angstrom": 0.35}}, "in_the_top_angstrom_of_a_cell_of_the_bare_face": "1 Si and 3 Co", "area_angstrom2": 132.7, "film_principal_strains": [0.0356, 0.025], "angle_as_laid_between_film_shortest_in_plane_bond_and_face_shortest_repeat_degrees": 15.3, "k_mesh": [4, 1, 1], "crystals": ["CoSi is indexed in P213, with a = 4.376 Å, as DFT relaxed it. It started from the Crystallography Open Database's entry 1010036, which PET-MAD relaxed first."], "structure_relaxed_by_PET_MAD": {"cell_angstrom": [[6.188, 0.0, 0.0], [0.0, 21.436, 0.0], [0.0, 0.0, 28.491]], "elements": ["Co", "Co", "Co", "Co", "Si", "Si", "Si", "Si", "Si", "Si", "Si", "Si", "Si", "Si", "Si", "Si", "Co", "Co", "Co", "Co", "Co", "Co", "Co", "Co", "Co", "Co", "Co", "Co", "Si", "Si", "Si", "Si", "Co", "Co", "Co", "Co", "Si", "Si", "Si", "Si", "Si", "Si", "Si", "Si", "Si", "Si", "Si", "Si", "Co", "Co", "Co", "Co", "Co", "Co", "Co", "Co", "Co", "Co", "Co", "Co", "Si", "Si", "Si", "Si", "Co", "Co", "Co", "Co", "Si", "Si", "Si", "Si", "Si", "Si", "Si", "Si", "Si", "Si", "Si", "Si", "Co", "Co", "Co", "Co", "Co", "Co", "Co", "Co", "Co", "Co", "Co", "Co", "Si", "Si", "Si", "Si", "Co", "Co", "Co", "Co", "Si", "Si", "Si", "Si", "Si", "Si", "Si", "Si", "Si", "Si", "Si", "Si", "Co", "Co", "Co", "Co", "Co", "Co", "Co", "Co", "Co", "Co", "Co", "Co", "Si", "Si", "Si", "Si", "Ti", "Ti", "Ti", "Ti", "Ti", "Ti", "Ti", "Ti", "Ti", "Ti", "Ti", "Ti", "Ti", "Ti", "N", "N", "N", "N", "N", "N", "N", "N", "N", "N", "N", "N", "N", "N", "Ti", "Ti", "Ti", "Ti", "Ti", "Ti", "Ti", "Ti", "Ti", "Ti", "Ti", "Ti", "Ti", "Ti", "N", "N", "N", "N", "N", "N", "N", "N", "N", "N", "N", "N", "N", "N", "Ti", "Ti", "Ti", "Ti", "Ti", "Ti", "Ti", "Ti", "Ti", "Ti", "Ti", "Ti", "Ti", "Ti", "N", "N", "N", "N", "N", "N", "N", "N", "N", "N", "N", "N", "N", "N", "Ti", "Ti", "Ti", "Ti", "Ti", "Ti", "Ti", "Ti", "Ti", "Ti", "Ti", "Ti", "Ti", "Ti", "N", "N", "N", "N", "N", "N", "N", "N", "N", "N", "N", "N", "N", "N"], "positions_angstrom": [[6.187, 14.29, 5.5], [3.093, 19.649, 5.5], [6.187, 3.572, 5.5], [3.093, 8.931, 5.5], [3.705, 10.983, 5.999], [0.61, 16.342, 5.999], [3.705, 0.265, 5.999], [0.61, 5.624, 5.999], [4.104, 13.793, 5.998], [1.01, 19.152, 5.998], [4.104, 3.075, 5.998], [1.01, 8.434, 5.998], [1.471, 12.734, 5.998], [4.565, 18.093, 5.998], [1.471, 2.016, 5.998], [4.565, 7.375, 5.998], [5.493, 12.11, 6.777], [2.399, 17.47, 6.777], [5.493, 1.392, 6.777], [2.399, 6.751, 6.777], [2.234, 14.778, 6.777], [5.328, 20.137, 6.777], [2.234, 4.06, 6.777], [5.328, 9.419, 6.777], [4.648, 15.982, 6.778], [1.554, 21.34, 6.778], [4.648, 5.263, 6.778], [1.554, 10.622, 6.778], [6.188, 14.29, 7.635], [3.094, 19.649, 7.635], [6.188, 3.572, 7.635], [3.093, 8.931, 7.635], [3.094, 12.504, 7.872], [6.188, 17.863, 7.872], [3.094, 1.786, 7.872], [6.188, 7.145, 7.872], [3.674, 14.635, 8.521], [0.58, 19.994, 8.521], [3.674, 3.917, 8.521], [0.58, 9.276, 8.521], [0.957, 11.942, 8.521], [4.052, 17.3, 8.521], [0.957, 1.223, 8.521], [4.052, 6.582, 8.521], [4.649, 10.935, 8.521], [1.555, 16.294, 8.521], [4.649, 0.217, 8.521], [1.555, 5.576, 8.521], [5.541, 15.706, 9.318], [2.447, 21.065, 9.318], [5.541, 4.988, 9.318], [2.446, 10.347, 9.318], [5.286, 13.022, 9.318], [2.192, 18.381, 9.318], [5.286, 2.304, 9.318], [2.192, 7.663, 9.318], [1.549, 14.144, 9.318], [4.643, 19.503, 9.318], [1.549, 3.426, 9.318], [4.643, 8.785, 9.318], [3.094, 12.505, 10.128], [0.0, 17.864, 10.128], [3.094, 1.786, 10.128], [0.0, 7.146, 10.128], [0.0, 10.718, 10.363], [3.094, 16.077, 10.363], [0.0, 0.0, 10.363], [3.094, 5.359, 10.363], [0.596, 12.822, 11.075], [3.694, 18.186, 11.101], [0.586, 2.109, 11.111], [3.677, 7.461, 11.036], [0.996, 15.521, 11.091], [4.084, 20.88, 11.09], [0.972, 4.786, 11.057], [4.067, 10.172, 11.058], [4.644, 14.51, 11.102], [1.552, 19.875, 11.109], [4.63, 3.779, 11.069], [1.523, 9.163, 11.047], [2.465, 13.881, 11.914], [5.569, 19.266, 11.922], [2.449, 3.185, 11.896], [5.521, 8.548, 11.803], [2.212, 11.231, 11.826], [5.332, 16.597, 11.825], [2.246, 0.529, 11.798], [5.292, 5.867, 11.749], [4.644, 12.336, 11.885], [1.564, 17.699, 11.949], [4.632, 1.65, 11.939], [1.534, 7.012, 11.755], [-0.026, 10.678, 12.661], [3.066, 16.036, 12.711], [-0.046, 0.026, 12.696], [3.046, 5.315, 12.574], [0.052, 14.261, 12.804], [3.137, 19.668, 12.841], [-0.007, 3.62, 12.825], [3.072, 8.914, 12.731], [3.683, 10.978, 13.664], [0.676, 16.364, 13.743], [3.787, 0.472, 13.762], [0.541, 5.824, 13.525], [4.102, 13.614, 13.696], [1.019, 19.104, 13.725], [4.054, 3.107, 13.722], [0.937, 8.357, 13.596], [1.53, 12.629, 13.681], [4.67, 18.092, 13.721], [1.576, 2.2, 13.823], [4.596, 7.379, 13.564], [5.574, 11.954, 14.594], [2.539, 17.546, 14.687], [5.652, 1.819, 14.779], [2.426, 6.752, 14.143], [2.224, 14.567, 14.614], [5.351, 20.152, 14.642], [2.28, 4.306, 14.696], [5.195, 9.36, 14.296], [4.702, 15.862, 14.192], [1.59, 21.427, 14.162], [4.592, 5.302, 14.141], [1.554, 10.453, 14.252], [-0.129, 14.22, 15.044], [2.991, 19.95, 15.053], [-0.021, 4.162, 15.071], [2.966, 8.713, 15.008], [4.42, 31.183, 16.821], [4.345, 27.967, 16.539], [4.197, 24.787, 16.616], [4.334, 21.806, 16.702], [4.401, 18.606, 16.752], [4.247, 15.712, 16.632], [4.245, 34.082, 16.761], [7.313, 31.058, 16.719], [7.439, 27.934, 16.644], [7.54, 24.613, 16.843], [7.398, 21.739, 16.584], [7.305, 18.698, 16.735], [7.421, 15.834, 16.729], [7.506, 34.001, 16.624], [5.918, 29.458, 16.713], [5.948, 26.315, 16.742], [5.883, 23.202, 16.704], [5.84, 20.204, 16.632], [5.876, 17.217, 16.78], [5.862, 14.216, 16.801], [5.86, 32.654, 16.625], [2.81, 29.598, 16.736], [2.747, 26.272, 16.626], [2.797, 23.217, 16.784], [2.783, 20.201, 16.796], [2.757, 17.23, 16.672], [2.764, 14.196, 16.596], [2.838, 32.606, 16.784], [5.898, 32.584, 18.809], [5.878, 29.439, 18.774], [5.863, 26.4, 18.754], [5.85, 23.281, 18.805], [5.863, 20.267, 18.805], [5.86, 17.201, 18.823], [5.88, 14.172, 18.812], [2.758, 32.562, 18.818], [2.795, 29.444, 18.761], [2.798, 26.395, 18.761], [2.804, 23.274, 18.827], [2.771, 20.255, 18.816], [2.769, 17.208, 18.817], [2.751, 14.178, 18.791], [4.348, 31.014, 18.812], [4.329, 27.912, 18.693], [4.331, 24.846, 18.733], [4.334, 21.762, 18.77], [4.323, 18.725, 18.784], [4.312, 15.684, 18.756], [4.33, 34.097, 18.782], [7.422, 31.014, 18.774], [7.448, 27.916, 18.72], [7.431, 24.825, 18.82], [7.416, 21.754, 18.755], [7.413, 18.738, 18.775], [7.422, 15.694, 18.776], [7.423, 34.085, 18.737], [4.33, 30.986, 20.878], [4.33, 27.924, 20.878], [4.33, 24.862, 20.878], [4.33, 21.799, 20.878], [4.33, 18.737, 20.878], [4.33, 15.675, 20.878], [4.33, 34.049, 20.878], [7.424, 30.986, 20.878], [7.424, 27.924, 20.878], [7.424, 24.862, 20.878], [7.424, 21.799, 20.878], [7.424, 18.737, 20.878], [7.424, 15.675, 20.878], [7.424, 34.049, 20.878], [5.877, 29.455, 20.878], [5.877, 26.393, 20.878], [5.877, 23.33, 20.878], [5.877, 20.268, 20.878], [5.877, 17.206, 20.878], [5.877, 14.144, 20.878], [5.877, 32.518, 20.878], [2.783, 29.455, 20.878], [2.783, 26.393, 20.878], [2.783, 23.33, 20.878], [2.783, 20.268, 20.878], [2.783, 17.206, 20.878], [2.783, 14.144, 20.878], [2.783, 32.518, 20.878], [5.877, 32.517, 22.991], [5.877, 29.455, 22.991], [5.877, 26.393, 22.991], [5.877, 23.33, 22.991], [5.877, 20.268, 22.991], [5.877, 17.206, 22.991], [5.877, 14.143, 22.991], [2.783, 32.517, 22.991], [2.783, 29.455, 22.991], [2.783, 26.393, 22.991], [2.783, 23.33, 22.991], [2.783, 20.268, 22.991], [2.783, 17.206, 22.991], [2.783, 14.143, 22.991], [4.33, 30.986, 22.991], [4.33, 27.924, 22.991], [4.33, 24.862, 22.991], [4.33, 21.799, 22.991], [4.33, 18.737, 22.991], [4.33, 15.675, 22.991], [4.33, 34.049, 22.991], [7.424, 30.986, 22.991], [7.424, 27.924, 22.991], [7.424, 24.862, 22.991], [7.424, 21.799, 22.991], [7.424, 18.737, 22.991], [7.424, 15.675, 22.991], [7.424, 34.049, 22.991]]}, "structure_relaxed_by_DFT": {"cell_angstrom": [[6.188, 0.0, 0.0], [0.0, 21.436, 0.0], [0.0, 0.0, 28.491]], "elements": ["Co", "Co", "Co", "Co", "Si", "Si", "Si", "Si", "Si", "Si", "Si", "Si", "Si", "Si", "Si", "Si", "Co", "Co", "Co", "Co", "Co", "Co", "Co", "Co", "Co", "Co", "Co", "Co", "Si", "Si", "Si", "Si", "Co", "Co", "Co", "Co", "Si", "Si", "Si", "Si", "Si", "Si", "Si", "Si", "Si", "Si", "Si", "Si", "Co", "Co", "Co", "Co", "Co", "Co", "Co", "Co", "Co", "Co", "Co", "Co", "Si", "Si", "Si", "Si", "Co", "Co", "Co", "Co", "Si", "Si", "Si", "Si", "Si", "Si", "Si", "Si", "Si", "Si", "Si", "Si", "Co", "Co", "Co", "Co", "Co", "Co", "Co", "Co", "Co", "Co", "Co", "Co", "Si", "Si", "Si", "Si", "Co", "Co", "Co", "Co", "Si", "Si", "Si", "Si", "Si", "Si", "Si", "Si", "Si", "Si", "Si", "Si", "Co", "Co", "Co", "Co", "Co", "Co", "Co", "Co", "Co", "Co", "Co", "Co", "Si", "Si", "Si", "Si", "Ti", "Ti", "Ti", "Ti", "Ti", "Ti", "Ti", "Ti", "Ti", "Ti", "Ti", "Ti", "Ti", "Ti", "N", "N", "N", "N", "N", "N", "N", "N", "N", "N", "N", "N", "N", "N", "Ti", "Ti", "Ti", "Ti", "Ti", "Ti", "Ti", "Ti", "Ti", "Ti", "Ti", "Ti", "Ti", "Ti", "N", "N", "N", "N", "N", "N", "N", "N", "N", "N", "N", "N", "N", "N", "Ti", "Ti", "Ti", "Ti", "Ti", "Ti", "Ti", "Ti", "Ti", "Ti", "Ti", "Ti", "Ti", "Ti", "N", "N", "N", "N", "N", "N", "N", "N", "N", "N", "N", "N", "N", "N", "Ti", "Ti", "Ti", "Ti", "Ti", "Ti", "Ti", "Ti", "Ti", "Ti", "Ti", "Ti", "Ti", "Ti", "N", "N", "N", "N", "N", "N", "N", "N", "N", "N", "N", "N", "N", "N"], "positions_angstrom": [[6.187, 14.29, 5.5], [3.093, 19.649, 5.5], [6.187, 3.572, 5.5], [3.093, 8.931, 5.5], [3.705, 10.983, 5.999], [0.61, 16.342, 5.999], [3.705, 0.265, 5.999], [0.61, 5.624, 5.999], [4.104, 13.793, 5.998], [1.01, 19.152, 5.998], [4.104, 3.075, 5.998], [1.01, 8.434, 5.998], [1.471, 12.734, 5.998], [4.565, 18.093, 5.998], [1.471, 2.016, 5.998], [4.565, 7.375, 5.998], [5.493, 12.11, 6.777], [2.399, 17.47, 6.777], [5.493, 1.392, 6.777], [2.399, 6.751, 6.777], [2.234, 14.778, 6.777], [5.328, 20.137, 6.777], [2.234, 4.06, 6.777], [5.328, 9.419, 6.777], [4.648, 15.982, 6.778], [1.554, 21.34, 6.778], [4.648, 5.263, 6.778], [1.554, 10.622, 6.778], [6.188, 14.29, 7.635], [3.094, 19.649, 7.635], [6.188, 3.572, 7.635], [3.093, 8.931, 7.635], [3.094, 12.504, 7.872], [6.188, 17.863, 7.872], [3.094, 1.786, 7.872], [6.188, 7.145, 7.872], [3.674, 14.635, 8.521], [0.58, 19.994, 8.521], [3.674, 3.917, 8.521], [0.58, 9.276, 8.521], [0.957, 11.942, 8.521], [4.052, 17.3, 8.521], [0.957, 1.223, 8.521], [4.052, 6.582, 8.521], [4.649, 10.935, 8.521], [1.555, 16.294, 8.521], [4.649, 0.217, 8.521], [1.555, 5.576, 8.521], [5.541, 15.706, 9.318], [2.447, 21.065, 9.318], [5.541, 4.988, 9.318], [2.446, 10.347, 9.318], [5.286, 13.022, 9.318], [2.192, 18.381, 9.318], [5.286, 2.304, 9.318], [2.192, 7.663, 9.318], [1.549, 14.144, 9.318], [4.643, 19.503, 9.318], [1.549, 3.426, 9.318], [4.643, 8.785, 9.318], [3.094, 12.505, 10.128], [0.0, 17.864, 10.128], [3.094, 1.786, 10.128], [0.0, 7.146, 10.128], [0.0, 10.718, 10.363], [3.094, 16.077, 10.363], [0.0, 0.0, 10.363], [3.094, 5.359, 10.363], [0.599, 12.824, 11.064], [3.696, 18.184, 11.094], [0.588, 2.11, 11.097], [3.676, 7.463, 11.032], [1.001, 15.522, 11.087], [4.091, 20.878, 11.09], [0.97, 4.791, 11.041], [4.068, 10.177, 11.054], [4.638, 14.513, 11.095], [1.546, 19.868, 11.102], [4.626, 3.777, 11.066], [1.515, 9.164, 11.043], [2.468, 13.887, 11.93], [5.574, 19.267, 11.945], [2.448, 3.188, 11.903], [5.524, 8.557, 11.798], [2.208, 11.239, 11.83], [5.338, 16.601, 11.83], [2.251, 0.528, 11.804], [5.29, 5.87, 11.749], [4.645, 12.342, 11.899], [1.568, 17.694, 11.981], [4.645, 1.653, 11.973], [1.535, 7.005, 11.766], [-0.021, 10.684, 12.653], [3.073, 16.03, 12.708], [-0.033, 0.014, 12.691], [3.048, 5.325, 12.575], [0.049, 14.265, 12.797], [3.135, 19.658, 12.838], [-0.001, 3.624, 12.828], [3.06, 8.92, 12.736], [3.683, 10.973, 13.642], [0.682, 16.338, 13.749], [3.79, 0.442, 13.744], [0.548, 5.817, 13.512], [4.105, 13.636, 13.679], [1.015, 19.126, 13.711], [4.039, 3.13, 13.704], [0.941, 8.37, 13.592], [1.507, 12.635, 13.679], [4.662, 18.086, 13.728], [1.562, 2.191, 13.782], [4.585, 7.4, 13.547], [5.578, 11.935, 14.606], [2.536, 17.556, 14.702], [5.649, 1.853, 14.772], [2.422, 6.752, 14.176], [2.24, 14.568, 14.632], [5.365, 20.148, 14.684], [2.255, 4.322, 14.702], [5.207, 9.363, 14.281], [4.699, 15.87, 14.196], [1.587, 21.449, 14.17], [4.593, 5.334, 14.138], [1.561, 10.465, 14.265], [-0.118, 14.221, 15.011], [3.0, 19.959, 15.021], [-0.045, 4.168, 15.044], [2.987, 8.732, 14.984], [4.433, 31.166, 16.765], [4.323, 27.962, 16.367], [4.161, 24.774, 16.581], [4.317, 21.823, 16.647], [4.391, 18.598, 16.71], [4.252, 15.743, 16.532], [4.234, 34.085, 16.685], [7.264, 31.064, 16.624], [7.449, 27.935, 16.554], [7.508, 24.596, 16.796], [7.404, 21.749, 16.486], [7.275, 18.697, 16.654], [7.413, 15.838, 16.678], [7.503, 33.985, 16.552], [5.922, 29.411, 16.698], [5.938, 26.284, 16.706], [5.863, 23.197, 16.673], [5.822, 20.219, 16.618], [5.862, 17.234, 16.752], [5.853, 14.218, 16.749], [5.838, 32.658, 16.596], [2.789, 29.611, 16.702], [2.72, 26.252, 16.598], [2.776, 23.221, 16.752], [2.771, 20.186, 16.752], [2.742, 17.231, 16.636], [2.745, 14.209, 16.584], [2.84, 32.629, 16.749], [5.885, 32.596, 18.769], [5.865, 29.397, 18.725], [5.833, 26.401, 18.698], [5.836, 23.278, 18.749], [5.858, 20.27, 18.751], [5.839, 17.177, 18.795], [5.863, 14.177, 18.748], [2.733, 32.555, 18.768], [2.777, 29.446, 18.695], [2.784, 26.414, 18.703], [2.777, 23.244, 18.801], [2.747, 20.268, 18.759], [2.756, 17.21, 18.769], [2.743, 14.167, 18.738], [4.333, 31.012, 18.756], [4.313, 27.908, 18.633], [4.307, 24.831, 18.683], [4.319, 21.761, 18.712], [4.312, 18.72, 18.733], [4.297, 15.686, 18.705], [4.315, 34.086, 18.722], [7.4, 31.012, 18.705], [7.431, 27.913, 18.664], [7.414, 24.818, 18.768], [7.401, 21.753, 18.708], [7.394, 18.731, 18.709], [7.41, 15.694, 18.721], [7.414, 34.08, 18.684], [4.314, 30.982, 20.824], [4.314, 27.919, 20.824], [4.314, 24.857, 20.824], [4.314, 21.795, 20.824], [4.314, 18.732, 20.824], [4.314, 15.67, 20.824], [4.314, 34.044, 20.824], [7.408, 30.982, 20.824], [7.408, 27.919, 20.824], [7.408, 24.857, 20.824], [7.408, 21.795, 20.824], [7.408, 18.732, 20.824], [7.408, 15.67, 20.824], [7.408, 34.044, 20.824], [5.861, 29.451, 20.824], [5.861, 26.388, 20.824], [5.861, 23.326, 20.824], [5.861, 20.264, 20.824], [5.861, 17.201, 20.824], [5.861, 14.139, 20.824], [5.861, 32.513, 20.824], [2.767, 29.451, 20.824], [2.767, 26.388, 20.824], [2.767, 23.326, 20.824], [2.767, 20.264, 20.824], [2.767, 17.201, 20.824], [2.767, 14.139, 20.824], [2.767, 32.513, 20.824], [5.861, 32.513, 22.937], [5.861, 29.451, 22.937], [5.861, 26.388, 22.937], [5.861, 23.326, 22.937], [5.861, 20.264, 22.937], [5.861, 17.201, 22.937], [5.861, 14.139, 22.937], [2.767, 32.513, 22.937], [2.767, 29.451, 22.937], [2.767, 26.388, 22.937], [2.767, 23.326, 22.937], [2.767, 20.264, 22.937], [2.767, 17.201, 22.937], [2.767, 14.139, 22.937], [4.314, 30.982, 22.937], [4.314, 27.919, 22.937], [4.314, 24.857, 22.937], [4.314, 21.795, 22.937], [4.314, 18.732, 22.937], [4.314, 15.67, 22.937], [4.314, 34.044, 22.937], [7.408, 30.982, 22.937], [7.408, 27.919, 22.937], [7.408, 24.857, 22.937], [7.408, 21.795, 22.937], [7.408, 18.732, 22.937], [7.408, 15.67, 22.937], [7.408, 34.044, 22.937]]}, "run_times": ["search of a film's placings with PET-MAD (240 atoms): 338 s on 16 vCPUs (AMD EPYC).", "r²SCAN+rVV10 relaxation of a slab, 5 runs (112 to 240 atoms): 112 to 1,019 s each on 16 vCPUs (AMD EPYC, Intel Xeon)."]}